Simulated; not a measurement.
{"formula": "Rh3Te2", "space_group": "Cmcm", "property": "plasma frequency and Fermi velocity", "method": {"name": "r²SCAN", "program": "The DFT code and BoltzTraP2 26.3.1", "known_error": "In our tests on 28 metals, its plasma frequencies missed the measured ones by 13% in the median and were mostly too high, most of all in the magnets Fe and FeSn, at 1.7 and 2.6 times the measured."}, "notes": ["BoltzTraP2 interpolated the bands from 1367 irreducible k-points. The sums over the Fermi surface are at 300 K, without spin–orbit coupling. The plasma frequency is Drude's, unscreened. All electrons are taken to have one mean free path λ, which isn't calculated. Correlations that make electrons heavier are left out.", "The remaining notes are on the crystal's structure and ground state.", "A real form can lie above another if it is made at high pressure or temperature. DFT can also misrank two forms, as r²SCAN puts rutile above anatase, and hcp Co above bcc."], "structure": {"cell": {"a": 3.712, "b": 12.534, "c": 7.754}, "sites": [["Rh", "4c", 0, 0.4637, 0.25], ["Rh", "8f", 0, 0.3391, 0.5602], ["Te", "4a", 0, 0, 0], ["Te", "4c", 0, 0.2534, 0.25]], "relaxed_in": "r²SCAN", "starting_structure": "a measured one from the Crystallography Open Database"}, "values": {"plasma_frequency_eV": 3.63, "rms_fermi_velocity_1e5_m_per_s": 3.82, "resistivity_times_mean_free_path_1e-16_ohm_m2": 16.9, "lowest_plasma_frequency_eV": 3.02, "highest_plasma_frequency_eV": 4.59, "resistivity_times_mean_free_path_along_best_axis_1e-16_ohm_m2": 10.6, "resistivity_times_mean_free_path_along_worst_axis_1e-16_ohm_m2": 24.6}, "ground_state": {"method": "r²SCAN", "program": "dft", "energy_above_hull_meV_per_atom": 36, "magnetic_order": "none"}, "notes_on_the_results": {"notes": ["The plasma frequency is 4.59 eV along a, 3.05 along c and 3.02 along b, with a root mean square of 3.63.", "The resistivity times λ is 10.6 × 10⁻¹⁶ Ω m² along a, 23.2 along b and 24.6 along c, with a harmonic mean of 16.9.", "The remaining notes are on the crystal's structure and ground state.", "Another structure of this formula, one from Alexandria in space group P2_1/m, lies 26 meV per atom below the crystal."]}, "run_times": {"this_property": ["r²SCAN single point with band energies, 8 runs (10 atoms, 288 k-points): from 10 s (bands at 88 k-points) to 34 s (bands at 551 k-points) on 16 vCPUs (AMD EPYC), summing to 3.0 min.", "BoltzTraP2, band interpolation and Boltzmann transport, 4 runs (10 atoms, 6 bands): from 3 s (88 irreducible k-points) to 9 s (1,367 irreducible k-points) on 4 vCPUs (AMD EPYC), summing to 19 s.", "Together these used 48 vCPU-minutes."]}}